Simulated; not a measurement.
{"title": "HF breaking the Si–Si dimer bond of (*Si)₂(*SiH)SiF, on Si(100)-(2×1), with one H on each dimer atom (strained by -2%)", "sort": "cleavage of a dimer bond", "process": "chemical etching, by neutral molecules or atoms in a vacuum, with no ions, light or solvent", "equation": "(*Si)₂(*SiH)SiF + HF(g) → (*Si)₂SiF₂ + *SiH₂", "notation": "A star marks an atom that is bound to the rest of the solid, a dot a dangling bond, and (g) one molecule or atom in the gas.", "surface": "Si(100)-(2×1), with one H on each dimer atom. The slab was compressed by 2% along both directions of its plane, and its held atoms kept their heights. On the reacting Si atom, F took the place of H.", "molecules": ["HF, hydrogen fluoride"], "series": [{"series": "A molecule breaks one of a surface atom's bonds (the etchant: HF; the surface: Si(100)-(2×1), with one H on each dimer atom; the site: 1; the bond: to *SiH (a dimer bond); the atom's end groups: F; the atom's bonds to the solid: 3; the strain, in %: -2)", "what_changes": "the proton's relay", "here": "none"}, {"series": "A molecule breaks one of a surface atom's bonds (the etchant: HF; the proton's relay: none; the surface: Si(100)-(2×1), with one H on each dimer atom; the site: 1; the atom's end groups: F; the atom's bonds to the solid: 3; the strain, in %: -2; the kind of bond: one to the solid)", "what_changes": "the bond", "here": "to *SiH (a dimer bond)"}, {"series": "A molecule breaks one of a surface atom's bonds (the etchant: HF; the proton's relay: none; the surface: Si(100)-(2×1), with one H on each dimer atom; the site: 1; the bond: to *SiH (a dimer bond); the atom's end groups: F; the atom's bonds to the solid: 3)", "what_changes": "the strain, in %", "here": "-2"}], "method": {"slab": "The slab was cut from the bulk crystal, with 7 atomic layers and an H-capped back. The lowest 2 layers and their H are held. For this record DFT relaxed all but the 32 held atoms of the slab's 80 (Si₅₆H₂₃F), in a periodic cell of 10.65 by 10.65 Å at 90° (1.14 nm²) that is 25 Å high.", "dft": "Plane-wave PAW DFT, with a cutoff of 570 eV (around which the plane waves fade out), a 2×2 mesh of k-points shifted from Γ by 0.5 and 0.5 of a step, Gaussian smearing of 0.01 eV and a dipole correction. Each gas is one molecule in a box, at the same cutoff. Structures were converged on r²SCAN+rVV10's own forces, to 0.03 eV/Å unless a doubt says otherwise, by our optimiser, in which a learned potential only chooses the next point. Each energy is then a single point with a search for lower electronic states, magnetic ones included. The values in HSE06-D3(BJ), rev-vdW-DF2, RPBE and ωB97M-V are such single points on r²SCAN+rVV10's structures, and not those methods' own minima or saddles. RPBE has no dispersion term, so can put a state that dispersion binds, as it does a large adsorbed molecule, far too high.", "search": "Paths were searched with the potential PET-MAD (PET-MAD-S 1.6, learned from r²SCAN without spin), with D3(BJ) added. From 1 choice of reacting atoms it relaxed 96 poses with the bonds half made, tried to climb from 2 of them to saddles, and drove the bonds from 10 other starts, and found 11 paths, repeats included. 3 of the lowest paths were then tried in DFT. The record gives one that runs downhill from the gas if there is one, and otherwise the lowest, preferring those without side reactions. Each saddle has a negative curvature in DFT, and was followed down on both sides. A lower path, or another reaction altogether, may exist. Any barrier between the gas and the path's start wasn't searched for in DFT. Beside those counts, a second search from 21 new starts, with another learned potential, offered DFT one further path. The lowest product was also sought by a second search, from new starts.", "clusters": "A value “on a cluster” is the slab's in ωB97M-V, plus the named method's less ωB97M-V's on H14F2Si9, which is cut from each structure around the reacting atoms, with H on its 12 cut bonds. A gas is its own cluster. Those runs are the DFT code's, all-electron and scalar-relativistic, with the functionals in x2c-TZVPPall with added diffuse functions, and with no counterpoise correction. CCSD(T) is on restricted Hartree–Fock orbitals, with a frozen core and frozen natural orbitals, in x2c-TZVPPall, and MP2 adds the step to x2c-QZVPPall with diffuse functions, without extrapolating. Whatever the cluster leaves out, such as most of a molecule's binding by dispersion, stays the hybrid's. As a test of the cut, the change from r²SCAN+rVV10 to ωB97M-V in the barrier differs by 0.02 eV between cluster and slab, or 1% of that value.", "zero_point_terms": "They are harmonic, from the vibrations of 10 atoms at and around the reacting bonds, with all the others held.", "warnings": "The optimiser's points go through the program's interface for dynamics, which can warn of a trajectory's energy whenever the search jumps to an unrelated structure. A real change of electronic state at a given structure shows against its single point, and is then listed as a doubt."}, "known_errors": ["Where 17 saddles from the same search were set against experiments, mostly for small molecules on silicon and metals, r²SCAN+rVV10's energy from the gas was off by 0.38 eV on average (70% of their mean size), and too low in 16. Against seven measured activation energies of eliminations from silanes, halodisilanes and germanes in the gas, r²SCAN+rVV10 with zero-point terms was off by 0.18 eV on average (8%), and missed our mark on the changes between like reactions (0.28 eV off, or about 100% of their mean size). On those molecules ωB97M-V (7%) and CCSD(T) (5%) met our marks. The highest step of one atom's removal didn't predict the measured activation energies of eight whole etches of Si and SiO₂, and missed our mark. Three of those, all by halogens or their atoms, had a stage for which no path to a stable product was found, and the other five were off by 0.8 eV on average (about 80%).", "In a random 44 steps with a whole barrier, a harder search from another seed moved that by a mean 0.04 eV (3%), and lowered no highest saddle by over 0.05 eV, but in two it found only a barrier 0.3 or 0.5 eV (5 or 48%) higher. Of eight with a partial or stray path, it lowered one by 1.05 eV (75% of those barriers' mean). Of 11 with no barrier, it gave a saddle in one. ", "Energies are electronic ones, extrapolated to no smearing, with no zero-point, thermal or entropy terms and no spin–orbit coupling. They hold for this slab and coverage, and the slab's size wasn't varied for this case."], "doubts": ["This is the flat monohydride, whereas a wafer that was last cleaned in HF is rougher and richer in H."], "reacting_bonds": {"mechanism_searched": "The reacting Si atom gains F, and the Si atom from which it parts gains H.", "site_and_mechanism": "directly", "bonds_to_form": ["Si49–F81", "Si52–H82"], "bonds_to_break": ["F81–H82", "Si49–Si52"]}, "outcome": "One saddle was found on the path.", "values": [{"quantity": "barrier", "definition": "The energy of the saddle less that of the adsorbed complex. The path itself starts 0.22 eV above the latter, and no barrier between those two was calculated.", "eV": {"r²SCAN+rVV10": 1.47, "CCSD(T) on a cluster": 1.75, "HSE06-D3(BJ)": 1.57, "rev-vdW-DF2": 1.41, "RPBE": 1.49, "ωB97M-V": 1.62}, "agreement": "The slab's 4 methods with dispersion span 0.21 eV, or 14% of r²SCAN+rVV10's value.", "zero_point_term_to_add_eV": {"r²SCAN+rVV10": -0.1}}, {"quantity": "saddle's energy from the gas", "definition": "The energy of the saddle less that of the reactants apart. It's negative where the saddle lies below the gas's level.", "eV": {"r²SCAN+rVV10": 1.09, "CCSD(T) on a cluster": 1.41, "HSE06-D3(BJ)": 1.25, "rev-vdW-DF2": 1.08, "RPBE": 1.44, "ωB97M-V": 1.25}, "agreement": "The slab's 4 methods with dispersion agree on the sign, and span 0.17 eV, or 16% of r²SCAN+rVV10's value. RPBE, without dispersion, has the same sign as r²SCAN+rVV10.", "zero_point_term_to_add_eV": {"r²SCAN+rVV10": -0.03}}, {"quantity": "reverse barrier", "definition": "The energy of the saddle less that of the path's end.", "eV": {"r²SCAN+rVV10": 2.61, "CCSD(T) on a cluster": 2.9, "HSE06-D3(BJ)": 2.56, "rev-vdW-DF2": 2.44, "RPBE": 2.32, "ωB97M-V": 2.81}, "agreement": "The slab's 4 methods with dispersion span 0.37 eV, or 14% of r²SCAN+rVV10's value.", "zero_point_term_to_add_eV": {"r²SCAN+rVV10": -0.07}}, {"quantity": "adsorption energy", "definition": "The energy of the adsorbed complex less that of the reactants apart. It's negative where the gas binds, before it reacts. Only places near the reacting sites were searched.", "eV": {"r²SCAN+rVV10": -0.38, "CCSD(T) on a cluster": -0.34, "HSE06-D3(BJ)": -0.32, "rev-vdW-DF2": -0.33, "RPBE": -0.05, "ωB97M-V": -0.37}, "agreement": "The slab's 4 methods with dispersion agree on the sign, and span 0.06 eV, or 16% of r²SCAN+rVV10's value. RPBE, without dispersion, has the same sign as r²SCAN+rVV10.", "zero_point_term_to_add_eV": {"r²SCAN+rVV10": 0.07}}, {"quantity": "reaction energy", "definition": "The energy of the path's end less that of the reactants apart. It's negative where the step releases energy. The product is the minimum in which this path ends, and may not be the lowest.", "eV": {"r²SCAN+rVV10": -1.51, "CCSD(T) on a cluster": -1.49, "HSE06-D3(BJ)": -1.31, "rev-vdW-DF2": -1.36, "RPBE": -0.87, "ωB97M-V": -1.56}, "agreement": "The slab's 4 methods with dispersion agree on the sign, and span 0.25 eV, or 17% of r²SCAN+rVV10's value. RPBE, without dispersion, has the same sign as r²SCAN+rVV10.", "zero_point_term_to_add_eV": {"r²SCAN+rVV10": 0.04}}], "rate_constants": {"about": "log₁₀ of rates in s⁻¹ over one saddle at one site, by harmonic transition-state theory. Each takes its method's energies, and r²SCAN+rVV10's quantum vibrations of the atoms that the zero-point terms cover, with those under 50 cm⁻¹ raised to that. The spread is that of the methods with dispersion. It isn't the whole error, since tunnelling, other paths, anharmonic motion and the other atoms' entropy are left out. None is given where a barrier is too low for the theory, or from a molecule that the method binds by under 3kT. They haven't been checked against measurements, and aren't rates of growth or etching.", "tables": [{"of": "From the gas over the saddle. It's for a free site and an ideal gas at 1 Torr, and holds while adsorbed molecules mostly desorb again. None is given where they would mostly fill the site.", "rates": [{"celsius": 25, "log10_per_second": {"r²SCAN+rVV10": -14.6, "CCSD(T) on a cluster": -19.9, "HSE06-D3(BJ)": -17.2, "rev-vdW-DF2": -14.4, "RPBE": -20.5, "ωB97M-V": -17.3}, "spread_in_decades": 5.5}, {"celsius": 250, "log10_per_second": {"r²SCAN+rVV10": -7.0, "CCSD(T) on a cluster": -10.0, "HSE06-D3(BJ)": -8.5, "rev-vdW-DF2": -6.8, "RPBE": -10.3, "ωB97M-V": -8.5}, "spread_in_decades": 3.2}, {"celsius": 600, "log10_per_second": {"r²SCAN+rVV10": -2.8, "CCSD(T) on a cluster": -4.6, "HSE06-D3(BJ)": -3.7, "rev-vdW-DF2": -2.7, "RPBE": -4.8, "ωB97M-V": -3.7}, "spread_in_decades": 1.9}]}, {"of": "From the adsorbed complex over the saddle. The molecule can desorb instead, so this doesn't rank gases by how readily they react.", "rates": [{"celsius": 25, "log10_per_second": {"r²SCAN+rVV10": -10.8, "CCSD(T) on a cluster": -15.5, "HSE06-D3(BJ)": -12.4, "rev-vdW-DF2": -9.7, "RPBE": null, "ωB97M-V": -13.2}, "spread_in_decades": 5.8}, {"celsius": 250, "log10_per_second": {"r²SCAN+rVV10": -0.8, "CCSD(T) on a cluster": -3.5, "HSE06-D3(BJ)": -1.7, "rev-vdW-DF2": -0.2, "RPBE": null, "ωB97M-V": -2.2}, "spread_in_decades": 3.3}, {"celsius": 600, "log10_per_second": {"r²SCAN+rVV10": 4.5, "CCSD(T) on a cluster": 2.9, "HSE06-D3(BJ)": 4.0, "rev-vdW-DF2": 4.9, "RPBE": null, "ωB97M-V": 3.7}, "spread_in_decades": 2.0}]}, {"of": "Backwards from the path's end over the saddle.", "rates": [{"celsius": 25, "log10_per_second": {"r²SCAN+rVV10": -30.2, "CCSD(T) on a cluster": -35.2, "HSE06-D3(BJ)": -29.4, "rev-vdW-DF2": -27.3, "RPBE": -25.3, "ωB97M-V": -33.7}, "spread_in_decades": 7.9}, {"celsius": 250, "log10_per_second": {"r²SCAN+rVV10": -11.6, "CCSD(T) on a cluster": -14.4, "HSE06-D3(BJ)": -11.1, "rev-vdW-DF2": -9.9, "RPBE": -8.8, "ωB97M-V": -13.5}, "spread_in_decades": 4.5}, {"celsius": 600, "log10_per_second": {"r²SCAN+rVV10": -1.6, "CCSD(T) on a cluster": -3.3, "HSE06-D3(BJ)": -1.3, "rev-vdW-DF2": -0.6, "RPBE": 0.1, "ωB97M-V": -2.8}, "spread_in_decades": 2.7}]}]}, "notes": ["A separate search over sites and conformers found no product of this equation alone that lies more than 0.05 eV below this path's.", "HSE06-D3(BJ)'s values are less sure, since the program warned of the saddle (dispersion reference change)."], "states": {"about": "All of these are r²SCAN+rVV10's, unless a key names another method. An atom's number is its place in the cell, and a bonded neighbour is any atom within about 1.3 times the sum of the covalent radii, which at a saddle can be a mere contact. Energies count from the surface before the step, with any arriving gas far away. An imaginary wavenumber is from DFT's curvature along a direction that the optimiser's model gave, so its size is a lower limit. Stiff vibrations are the harmonic ones above 1300 cm⁻¹, of the atoms around the reacting bonds alone. Bader's charges are left out where their basins were doubtful, and on a slab with covalent bonds between like atoms, where their signs can mislead. Löwdin's are on another scale, and are too positive by the electrons that their orbitals miss, as their mean shows. A slab's gap and edges are those of the whole thin slab at its k-points, surface states and underside included, so they aren't the material's own. Those points omit Γ, so they can overstate even the slab's gap, and serve only to compare states. Where a molecule has no bound empty level, its LUMO is a state of its box. The dipole is the whole cell's, and is positive where its positive end is on top.", "in_order": [{"state": "the surface before the step", "is": "a minimum", "lengths_Å": {"Si49–Si52": 2.4}, "stiff_vibrations_per_cm": [2165], "bonded_neighbours_Å": {"Si49": "F80 1.61, Si48 2.33, Si41 2.33, Si52 2.40", "Si52": "H75 1.49, Si43 2.33, Si44 2.33, Si49 2.40"}, "loewdin_charges_e": {"Si49": 0.7, "Si52": 0.12, "mean of all atoms": 0.04}, "gap_eV": {"r²SCAN+rVV10": 1.6, "HSE06-D3(BJ)": 2.06}, "band_edges_from_the_vacuum_eV": {"r²SCAN+rVV10": {"highest_filled": -5.23, "lowest_empty": -3.62}, "HSE06-D3(BJ)": {"highest_filled": -5.48, "lowest_empty": -3.43}}, "dipole_e_Å": -0.09}, {"state": "the arriving gas", "is": "a molecule of HF", "lengths_Å": {"F81–H82": 0.92}, "stiff_vibrations_per_cm": [4095], "bonded_neighbours_Å": {"F81": "H82 0.92", "H82": "F81 0.92"}, "loewdin_charges_e": {"F81": -0.46, "H82": 0.53, "mean of all atoms": 0.04}, "homo_lumo_gap_eV": {"r²SCAN+rVV10": 9.73, "HSE06-D3(BJ)": 10.74}}, {"state": "the adsorbed complex", "is": "a minimum off the path, the lowest that was found with the gas whole, which may lie at another site", "energy_eV": -0.38, "lengths_Å": {"F81–H82": 0.94, "H82–F80": 1.71, "H82–Si49": 2.81}, "stiff_vibrations_per_cm": [2163, 3769], "bonded_neighbours_Å": {"Si49": "F80 1.65, Si41 2.33, Si48 2.33, Si52 2.40", "F80": "Si49 1.65", "F81": "H82 0.94", "H82": "F81 0.94"}, "loewdin_charges_e": {"Si49": 0.65, "F80": -0.47, "F81": -0.47, "H82": 0.49, "mean of all atoms": 0.04}, "gap_eV": {"r²SCAN+rVV10": 1.6, "HSE06-D3(BJ)": 2.05}, "dipole_e_Å": -0.07}, {"state": "the path's start", "is": "a minimum", "energy_eV": -0.16, "lengths_Å": {"Si49–F81": 3.48, "Si52–H82": 2.75, "F81–H82": 0.93, "Si49–Si52": 2.4}}, {"state": "the saddle", "is": "a saddle", "energy_eV": 1.09, "lengths_Å": {"Si49–F81": 2.02, "Si52–H82": 2.01, "F81–H82": 1.02, "Si49–Si52": 2.9}, "angles_deg": {"H82–F81–Si49": 82, "Si52–Si49–F81": 72, "F81–H82–Si52": 159, "Si49–Si52–H82": 47}, "imaginary_wavenumber_per_cm": 362, "stiff_vibrations_per_cm": [2071, 2254], "bonded_neighbours_Å": {"Si49": "F80 1.63, F81 2.02, Si41 2.32, Si48 2.32, Si52 2.90", "Si52": "H75 1.51, Si43 2.32, Si44 2.32, Si49 2.90", "F81": "H82 1.02, Si49 2.02", "H82": "F81 1.02"}, "loewdin_charges_e": {"Si49": 0.89, "Si52": -0.06, "F81": -0.37, "H82": 0.39, "mean of all atoms": 0.04}, "gap_eV": {"r²SCAN+rVV10": 1.56, "HSE06-D3(BJ)": 2.02}, "dipole_e_Å": -0.02}, {"state": "the path's end", "is": "a minimum", "energy_eV": -1.51, "lengths_Å": {"Si49–F81": 1.6, "Si52–H82": 1.48, "F81–H82": 2.36, "Si49–Si52": 4.13}, "stiff_vibrations_per_cm": [2179, 2247], "bonded_neighbours_Å": {"Si49": "F81 1.60, F80 1.60, Si41 2.32, Si48 2.32", "Si52": "H82 1.48, H75 1.49, Si43 2.33, Si44 2.33", "F81": "Si49 1.60", "H82": "Si52 1.48"}, "loewdin_charges_e": {"Si49": 1.23, "Si52": 0.28, "F81": -0.47, "H82": -0.03, "mean of all atoms": 0.04}, "gap_eV": {"r²SCAN+rVV10": 1.62, "HSE06-D3(BJ)": 2.08}, "dipole_e_Å": -0.1}]}, "structures": {"about": "Positions in Å of the reacting groups and the atoms that hold them, with the vacuum along +z. The minima and saddles are r²SCAN+rVV10's. The slab is periodic in its plane, so two bonded atoms may be printed a cell apart.", "the path's start": "Si41 4.07 6.61 13.82; Si43 3.93 1.38 13.80; Si44 6.61 4.07 13.82; Si48 1.38 3.92 13.79; Si49 3.14 4.84 15.02; Si52 4.84 3.14 15.03; H75 5.20 2.74 16.43; F80 2.67 5.23 16.52; F81 5.46 5.20 17.59; H82 5.36 4.28 17.48", "the saddle": "Si41 4.11 6.62 13.78; Si43 3.93 1.39 13.81; Si44 6.60 4.06 13.81; Si48 1.37 3.88 13.78; Si49 2.83 5.16 15.06; Si52 4.88 3.11 15.05; H75 5.45 2.54 16.33; F80 1.79 6.19 15.79; F81 3.27 4.74 16.98; H82 3.92 4.09 16.53", "the path's end": "Si41 4.06 6.65 13.79; Si43 3.96 1.36 13.82; Si44 6.63 4.03 13.82; Si48 1.34 3.93 13.79; Si49 2.59 5.40 15.08; Si52 5.51 2.48 15.16; H75 6.54 1.45 15.50; F80 1.59 6.40 15.83; F81 3.33 4.66 16.30; H82 4.99 3.00 16.44"}, "run_times": ["r²SCAN+rVV10 relaxation, with the learned potential PET-MAD choosing the steps, 8 runs (80 to 82 atoms): 30 to 243 s each on 16 vCPUs (AMD EPYC, AMD EPYC 9755, Intel Xeon).", "r²SCAN+rVV10 single point, with a search for lower electronic states, 11 runs (80 to 82 atoms): 46 to 219 s each on 16 vCPUs (AMD EPYC, Intel Xeon).", "search for the step's paths with the learned potential PET-MAD and D3(BJ) (82 atoms): 1,039 s on 16 vCPUs (AMD EPYC).", "starts for a second search with the learned potential PET-MAD and D3(BJ) (82 atoms): 238 s on 8 vCPUs (AMD EPYC).", "searches for saddles and their ends with a learned potential, and not DFT (82 atoms): 29 s on one shared H100.", "single points on a second search's paths with the learned potential PET-MAD and D3(BJ) (82 atoms): 21 s on 4 vCPUs (Intel Xeon).", "r²SCAN+rVV10 relaxation of a molecule in the DFT code, with the learned potential PET-MAD choosing the steps (2 atoms): 11 s on 8 vCPUs (AMD EPYC).", "r²SCAN+rVV10 single point of a molecule in the DFT code, with a search for lower electronic states (2 atoms): 17 s on 8 vCPUs (AMD EPYC).", "r²SCAN+rVV10 search for saddles and their ends in the DFT code, with the learned potential PET-MAD choosing the steps (82 atoms): 642 s on 16 vCPUs (Intel Xeon).", "search for the lowest product with the learned potential PET-MAD and D3(BJ) (82 atoms): 259 s on 16 vCPUs (AMD EPYC).", "first guesses at the step's saddles with the learned potential PET-MAD and D3(BJ) (82 atoms): 331 s on 16 vCPUs (AMD EPYC).", "relaxations with a learned potential, and not DFT (82 atoms): 28 s on one shared H100.", "checks of the proposed structures with the learned potential PET-MAD and D3(BJ) (82 atoms): 21 s on 8 vCPUs (Intel Xeon).", "rev-vdW-DF2 single point of a molecule in the DFT code, with a search for lower electronic states (2 atoms): 9 s on 8 vCPUs (AMD EPYC).", "RPBE single point of a molecule in the DFT code, with a search for lower electronic states (2 atoms): 6 s on 8 vCPUs (AMD EPYC).", "HSE06-D3(BJ) single point of a molecule in the DFT code, with a search for lower electronic states (2 atoms): 12 s on 8 vCPUs (AMD EPYC).", "ωB97M-V single point of a molecule in the DFT code, with a search for lower electronic states (2 atoms): 30 s on 8 vCPUs (AMD EPYC).", "rev-vdW-DF2 single point, with a search for lower electronic states (80 atoms): 60 s on 16 vCPUs (Intel Xeon).", "RPBE single point, with a search for lower electronic states (80 atoms): 43 s on 16 vCPUs (Intel Xeon).", "HSE06-D3(BJ) single point, with a search for lower electronic states (80 atoms): 719 s on 16 vCPUs (Intel Xeon).", "ωB97M-V single point, with a search for lower electronic states (80 atoms): 1,385 s on 16 vCPUs (Intel Xeon).", "rev-vdW-DF2 single points on 3 structures in the DFT code, with a search for lower electronic states (82 atoms): 178 s on 16 vCPUs (Intel Xeon).", "RPBE single points on 3 structures in the DFT code, with a search for lower electronic states (82 atoms): 81 s on 16 vCPUs (AMD EPYC).", "HSE06-D3(BJ) single points on 3 structures in the DFT code, with a search for lower electronic states (82 atoms): 1,148 s on 16 vCPUs (Intel Xeon).", "ωB97M-V single points on 3 structures in the DFT code, with a search for lower electronic states (82 atoms): 4,050 s on 16 vCPUs (Intel Xeon).", "r²SCAN+rVV10 force constants by finite differences in the DFT code, 4 runs (80 to 82 atoms): 482 to 639 s each on 16 vCPUs (Intel Xeon).", "r²SCAN+rVV10 force constants by finite differences in the DFT code (2 atoms): 25 s on 8 vCPUs (AMD EPYC).", "single points of a molecule or a capped cluster in HSE06-D3(BJ), ωB97M-V, r²SCAN+rVV10, in a triple-zeta basis, in the DFT code, 5 runs (2 to 25 atoms): 3 to 88 s each on 8 vCPUs (AMD EPYC, Intel Xeon).", "CCSD(T) of a molecule or a capped cluster in a triple-zeta basis, with MP2 in a quadruple-zeta one, in the DFT code, 4 runs (23 to 25 atoms): 183 to 267 s each on 32 vCPUs (AMD EPYC, Intel Xeon).", "CCSD(T) of a molecule or a capped cluster in a triple-zeta basis, with MP2 in a quadruple-zeta one, in the DFT code (2 atoms): 4 s on 8 vCPUs (AMD EPYC)."]}